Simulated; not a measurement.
{"material": "amorphous SiO₂/largely crystalline HfO₂ with an oxide layer of 50% Al and 50% Sn", "family": "dipole layers between amorphous silica and largely crystalline hafnia", "design": {"dopant": "Al", "codopant": "Sn", "share": 50}, "added_cations_1e14_per_cm2": {"Al": 3.63, "Sn": 3.63}, "method": "Learned potentials made this structure. NEP89 quenched the two films, and PET-MAD relaxed them, and then, with every mass set to 25 u, melted the middle of the stack at 5000 K, held it at 3200 K for 4.5 ps, cooled it to 1400 K in 9 ps and then to 100 K, and relaxed it. r²SCAN at 500 eV (PAW, Γ point, dipole correction) then relaxed it for up to 12 steps, towards 0.12 eV/Å. Atoms tagged 0 stayed where the potentials put them, and those tagged 2 moved as one body. The undoped stacks' and crystalline oxides' values were calculated beforehand in the DFT code, with the same PAW files. A threshold shift is the vacuum step of a blank, which is the same stack with a layer of HfO₂, less this stack's.", "check_against_measurements": "This method missed its check: for six elements, differences between mean shifts were 0.32 V off, where 0.25 was allowed and predicting no change gives 0.44. That supports a large change's direction, and not its size. The other quantities are unchecked. Measured with Al alone, in other stacks: +40 mV for each 10¹⁴/cm² (Suarez-Segovia et al., IEEE Electron Device Letters), and +0.12 V for 0.56 nm of its oxide (Zheng et al., IEEE Transactions on Electron Devices, 2022). No measured shift was compared for Sn.", "limits": "There is no silicon channel, gate metal or fixed charge, and the layer was put at the interface by hand. The potentials have no explicit long-range electrostatics. PET-MAD's energies favour large dipoles more than r²SCAN's do, so it probably exaggerates differences between layers. The slab's free faces can set its gap. The melt's height is fixed by an assumed volume for each oxide, which the added thickness mostly repeats.", "note": "This is one small glass. Its step scatters from glass to glass by 0.6 to 1.2 V, depending on the layer, so only the mean of many is a prediction. A state's shares are as the DFT code divides it among the atoms, and another division would give other shares.", "zero_of_the_shifts": "The blank only adds HfO₂ to HfO₂, which should shift nothing, yet its vacuum step lies 0.26 ± 0.05 V from that of the stack with no layer, for an unknown cause. So the zero of these shifts is unsure by about that much, and those from the blank were mostly more negative than the measured ones.", "threshold_shift_of_all_cells_V": {"mean": 0.034, "standard_error": 0.079, "cells": 118, "mean_from_the_stack_with_no_layer": 0.298}, "r2SCAN": {"vacuum_step_hafnia_less_silica_eV": -1.051, "slab_gap_eV": 0.824, "highest_filled_state_shares": {"O": 0.96, "Si": 0.0, "Hf": 0.04, "Sn": 0.0, "Al": 0.0}, "lowest_empty_state_shares": {"O": 0.93, "Si": 0.0, "Hf": 0.06, "Sn": 0.0, "Al": 0.0}, "threshold_shift_V": -0.039, "largest_force_left_eV_per_angstrom": 1.001, "dopants": {"Al": {"effective_coordination_number": 4.34, "oxygen_bond_angstrom": 1.809, "share_of_its_oxygens_on_Si": 0.24, "share_of_its_oxygens_on_Hf": 0.76}, "Sn": {"effective_coordination_number": 4.02, "oxygen_bond_angstrom": 2.021, "share_of_its_oxygens_on_Si": 0.35, "share_of_its_oxygens_on_Hf": 0.59}}, "Si_O_Si_bridges": 43, "oxygens_on_one_Si": 10, "O_O_bonds": 0}, "structure_from_the_learned_potentials": {"cell_angstrom": [10.5, 10.5, 29.0], "elements": "O O O Si O O Si Si O O O O O O Si O O Si Si O O O Si O O Si Si Si Si O O O Si Si O O O O O O O O O Si O Si O O O O O O Si Si Si O Si O Si O Si O O Si O Si Si O O O O O O O Hf Hf O O O Hf O O O Hf O Hf Hf O O O O Hf O Hf O O Hf O Hf O Hf O O Hf O Hf O O O O O O Hf O O O O Hf Hf Hf O O O O O Hf O Hf O O O Hf Hf Hf O O Hf O Hf O O O O O O Sn O O Al Sn Al O Sn O O O Sn O Al O O O O O Al O", "tags": "0101010001001100011110011111000000101000011100110011001110000000111100112121111221111222211111112111122221221222211122112221111212112112212211211111111111111111111111", "positions_angstrom": [[1.491, 1.993, 8.785], [2.587, 4.136, 10.385], [9.067, 2.102, 5.279], [4.507, 10.256, 13.553], [9.126, 8.83, 7.436], [1.499, 8.676, 12.518], [10.117, 4.784, 8.16], [3.852, 3.66, 6.448], [1.049, 8.034, 7.503], [5.338, 8.498, 9.98], [8.272, 7.332, 5.436], [5.706, 0.946, 8.006], [7.343, 1.958, 9.947], [0.249, 10.205, 8.747], [5.2, 6.271, 7.062], [8.322, 10.027, 5.241], [3.523, 3.583, 8.008], [0.735, 0.858, 9.739], [3.697, 3.363, 11.419], [0.315, 3.73, 12.269], [9.464, 8.658, 12.216], [2.605, 4.09, 5.535], [10.39, 8.672, 8.439], [1.755, 0.132, 10.754], [7.669, 7.603, 10.614], [8.534, 2.028, 11.14], [6.763, 8.964, 10.56], [9.88, 4.576, 11.318], [1.323, 4.971, 5.91], [8.034, 4.657, 5.632], [4.728, 7.453, 6.056], [4.507, 6.543, 8.51], [7.152, 0.854, 8.757], [3.943, 8.838, 6.352], [2.837, 8.174, 10.29], [4.949, 4.838, 6.358], [10.238, 4.651, 9.725], [9.481, 3.463, 7.456], [6.614, 1.457, 5.56], [8.233, 0.871, 7.538], [0.058, 4.29, 5.17], [7.392, 9.917, 9.403], [5.151, 4.088, 11.502], [4.037, 7.994, 9.208], [1.112, 4.947, 7.538], [1.286, 8.006, 5.891], [9.913, 1.515, 10.456], [3.808, 2.129, 10.274], [4.82, 10.1, 5.926], [6.773, 6.34, 7.323], [8.456, 3.691, 11.275], [10.151, 7.813, 9.77], [9.26, 3.594, 5.839], [5.319, 1.043, 6.415], [2.761, 2.935, 9.274], [3.83, 9.819, 12.144], [0.134, 9.241, 13.226], [9.29, 6.03, 7.521], [9.034, 8.709, 5.812], [0.013, 8.662, 5.162], [8.076, 6.075, 6.44], [2.578, 8.879, 5.502], [1.52, 6.485, 5.413], [8.101, 0.973, 5.915], [6.813, 9.755, 11.901], [2.479, 9.329, 11.426], [9.222, 7.556, 11.089], [0.068, 0.325, 13.307], [3.565, 8.89, 7.931], [4.25, 2.17, 6.019], [5.476, 1.763, 17.496], [8.182, 1.481, 12.593], [6.895, 5.387, 23.131], [7.48, 4.112, 20.186], [4.183, 5.624, 23.231], [1.521, 10.41, 18.247], [3.074, 5.174, 14.797], [2.699, 0.915, 16.992], [10.42, 0.707, 15.998], [4.3, 1.721, 23.27], [8.207, 0.272, 23.273], [5.524, 4.63, 16.473], [4.95, 3.749, 19.142], [9.193, 8.722, 19.344], [10.356, 8.536, 14.686], [6.965, 7.314, 22.445], [1.401, 3.58, 21.662], [5.262, 7.337, 23.664], [10.481, 3.504, 23.25], [3.454, 9.935, 14.784], [0.092, 10.315, 19.79], [9.8, 6.537, 15.31], [2.734, 0.811, 19.672], [9.544, 1.71, 14.484], [8.344, 1.32, 20.912], [2.774, 8.738, 18.342], [9.558, 9.094, 23.066], [2.32, 6.558, 20.159], [3.923, 5.419, 19.518], [0.652, 1.841, 18.04], [9.58, 1.952, 19.282], [8.024, 8.072, 23.838], [8.31, 6.197, 21.3], [9.173, 5.124, 22.825], [5.69, 1.971, 21.838], [3.629, 2.36, 18.531], [2.714, 2.131, 22.189], [4.893, 5.411, 21.416], [8.109, 2.675, 15.451], [2.329, 5.037, 22.668], [2.978, 0.013, 23.43], [8.482, 9.028, 21.356], [6.385, 3.893, 21.683], [5.427, 9.638, 17.633], [3.308, 9.332, 21.127], [2.548, 3.753, 19.935], [10.256, 6.784, 23.311], [4.173, 8.951, 22.9], [7.008, 6.383, 16.736], [4.581, 8.988, 19.501], [4.63, 3.671, 23.745], [5.491, 0.032, 23.391], [8.018, 3.311, 22.729], [9.973, 3.817, 19.192], [8.139, 0.07, 14.736], [1.45, 7.086, 18.286], [8.179, 9.93, 17.978], [9.384, 1.816, 22.608], [8.091, 5.564, 15.284], [0.205, 0.366, 23.218], [5.045, 7.138, 19.34], [8.831, 5.413, 19.441], [6.827, 0.131, 21.765], [9.168, 9.615, 16.178], [0.802, 2.873, 14.997], [2.876, 7.364, 23.126], [1.687, 0.235, 21.697], [0.158, 8.84, 17.647], [1.293, 6.842, 21.919], [5.798, 8.785, 21.497], [0.345, 1.907, 21.127], [10.423, 7.158, 19.705], [0.835, 8.81, 22.034], [6.05, 0.037, 19.813], [2.851, 3.38, 16.956], [1.68, 4.258, 13.794], [0.25, 6.164, 16.993], [0.056, 5.14, 21.319], [6.989, 0.205, 13.362], [6.54, 4.419, 10.146], [3.735, 4.887, 16.342], [8.211, 7.891, 16.028], [6.883, 3.19, 16.935], [5.767, 9.284, 14.154], [9.472, 6.082, 11.676], [3.075, 5.896, 17.708], [4.783, 8.966, 15.909], [0.418, 5.75, 13.976], [6.633, 0.5, 18.199], [5.409, 1.079, 13.421], [5.177, 7.119, 16.206], [8.018, 7.186, 18.589], [7.88, 1.885, 18.196], [3.015, 3.11, 12.822], [1.512, 2.174, 16.482], [7.78, 4.797, 17.769]]}, "structure_after_r2SCAN": {"cell_angstrom": [10.5, 10.5, 29.0], "elements": "O O O Si O O Si Si O O O O O O Si O O Si Si O O O Si O O Si Si Si Si O O O Si Si O O O O O O O O O Si O Si O O O O O O Si Si Si O Si O Si O Si O O Si O Si Si O O O O O O O Hf Hf O O O Hf O O O Hf O Hf Hf O O O O Hf O Hf O O Hf O Hf O Hf O O Hf O Hf O O O O O O Hf O O O O Hf Hf Hf O O O O O Hf O Hf O O O Hf Hf Hf O O Hf O Hf O O O O O O Sn O O Al Sn Al O Sn O O O Sn O Al O O O O O Al O", "tags": "0101010001001100011110011111000000101000011100110011001110000000111100112121111221111222211111112111122221221222211122112221111212112112212211211111111111111111111111", "positions_angstrom": [[1.491, 1.993, 8.785], [2.574, 4.16, 10.363], [9.067, 2.102, 5.279], [4.473, 10.348, 13.437], [9.126, 8.83, 7.436], [1.507, 8.594, 12.523], [10.117, 4.784, 8.16], [3.852, 3.66, 6.448], [1.049, 8.034, 7.503], [5.325, 8.504, 9.971], [8.272, 7.332, 5.436], [5.706, 0.946, 8.006], [7.346, 1.971, 9.934], [0.229, 10.214, 8.729], [5.2, 6.271, 7.062], [8.322, 10.027, 5.241], [3.523, 3.583, 8.008], [0.724, 0.858, 9.72], [3.695, 3.411, 11.394], [0.35, 3.811, 12.232], [9.448, 8.658, 12.207], [2.605, 4.09, 5.535], [10.39, 8.672, 8.439], [1.686, 0.097, 10.766], [7.655, 7.591, 10.596], [8.543, 2.057, 11.103], [6.754, 8.959, 10.536], [9.857, 4.616, 11.301], [1.323, 4.971, 5.91], [8.034, 4.657, 5.632], [4.728, 7.453, 6.056], [4.507, 6.543, 8.51], [7.152, 0.854, 8.757], [3.943, 8.838, 6.352], [2.817, 8.148, 10.276], [4.949, 4.838, 6.358], [10.219, 4.692, 9.726], [9.481, 3.463, 7.456], [6.614, 1.457, 5.56], [8.233, 0.871, 7.538], [0.058, 4.29, 5.17], [7.402, 9.917, 9.397], [5.147, 4.144, 11.439], [4.027, 7.99, 9.2], [1.112, 4.947, 7.538], [1.286, 8.006, 5.891], [9.928, 1.566, 10.437], [3.79, 2.143, 10.291], [4.82, 10.1, 5.926], [6.773, 6.34, 7.323], [8.452, 3.716, 11.269], [10.151, 7.819, 9.777], [9.26, 3.594, 5.839], [5.319, 1.043, 6.415], [2.754, 2.941, 9.271], [3.796, 9.85, 12.063], [0.134, 9.13, 13.232], [9.29, 6.03, 7.521], [9.034, 8.709, 5.812], [0.013, 8.662, 5.162], [8.076, 6.075, 6.44], [2.578, 8.879, 5.502], [1.52, 6.485, 5.413], [8.101, 0.973, 5.915], [6.809, 9.759, 11.871], [2.442, 9.297, 11.4], [9.202, 7.562, 11.075], [0.097, 0.215, 13.349], [3.565, 8.89, 7.931], [4.25, 2.17, 6.019], [5.61, 1.962, 17.273], [8.228, 1.477, 12.55], [7.056, 5.59, 22.864], [7.666, 4.459, 19.829], [4.344, 5.827, 22.964], [1.627, 10.588, 17.914], [3.004, 5.378, 14.647], [2.905, 1.089, 16.762], [10.334, 0.648, 15.986], [4.46, 1.924, 23.003], [8.368, 0.475, 23.006], [5.501, 4.855, 16.69], [5.15, 3.764, 19.293], [9.404, 8.96, 19.191], [10.311, 8.379, 14.687], [7.125, 7.517, 22.177], [1.562, 3.783, 21.394], [5.422, 7.54, 23.396], [10.642, 3.707, 22.983], [3.392, 10.029, 14.662], [0.272, 10.54, 19.509], [9.685, 6.466, 15.626], [2.878, 0.957, 19.394], [9.63, 1.666, 14.433], [8.494, 1.523, 20.636], [2.999, 8.938, 18.01], [9.718, 9.298, 22.799], [2.652, 6.786, 19.943], [4.127, 5.494, 19.257], [0.87, 2.041, 17.798], [9.743, 2.098, 19.006], [8.184, 8.275, 23.57], [8.471, 6.4, 21.032], [9.334, 5.327, 22.557], [5.851, 2.174, 21.57], [3.838, 2.465, 18.379], [2.874, 2.334, 21.921], [5.054, 5.614, 21.149], [8.156, 2.762, 15.201], [2.49, 5.24, 22.4], [3.139, 0.216, 23.163], [8.643, 9.231, 21.088], [6.546, 4.096, 21.415], [5.626, 9.749, 17.403], [3.48, 9.5, 20.839], [2.728, 3.971, 19.636], [10.417, 6.987, 23.043], [4.333, 9.154, 22.633], [6.716, 6.732, 17.114], [4.786, 9.149, 19.276], [4.791, 3.874, 23.478], [5.652, 0.235, 23.123], [8.179, 3.514, 22.462], [10.121, 3.95, 18.993], [8.095, 0.083, 14.665], [1.641, 7.296, 18.19], [8.294, 10.082, 17.857], [9.545, 2.019, 22.34], [8.005, 5.316, 16.073], [0.366, 0.569, 22.95], [5.385, 7.241, 18.854], [9.283, 5.704, 19.26], [6.988, 0.334, 21.497], [9.109, 9.586, 16.02], [0.92, 2.821, 14.897], [3.037, 7.567, 22.859], [1.847, 0.438, 21.43], [0.314, 8.89, 17.474], [1.454, 7.045, 21.652], [5.959, 8.988, 21.23], [0.51, 2.105, 20.865], [10.714, 7.46, 19.72], [0.996, 9.014, 21.766], [6.098, 0.275, 19.557], [3.092, 3.591, 16.811], [1.645, 4.303, 13.734], [0.072, 6.172, 17.374], [0.219, 5.329, 21.031], [6.957, 0.277, 13.277], [6.512, 4.418, 10.059], [3.807, 5.16, 16.15], [8.037, 7.837, 15.952], [6.996, 3.39, 16.666], [5.71, 9.385, 14.084], [9.476, 6.111, 11.724], [3.1, 6.085, 17.514], [4.73, 9.097, 15.794], [0.167, 5.529, 14.325], [6.776, 0.699, 17.964], [5.379, 1.166, 13.274], [5.055, 7.205, 15.982], [8.249, 7.41, 18.53], [8.014, 2.085, 17.923], [3.039, 3.208, 12.825], [1.815, 2.439, 16.35], [7.68, 4.933, 17.989]]}, "run_times": ["melt and quench of 2 cells with the learned potential PET-MAD, 64 runs (166 atoms): 2,218 to 4,771 s each on 4 vCPUs (AMD EPYC, Intel Xeon).", "r²SCAN relaxation, 128 runs (166 atoms): 93 to 1,556 s each on 16 vCPUs (AMD EPYC, Intel Xeon).", "HSE06 single point, 4 runs (166 atoms): 420 to 564 s each on 16 vCPUs (AMD EPYC)."]}